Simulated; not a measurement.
{"formula": "Mn2RuTe6", "space_group": "P-31m", "property": "altermagnetism and spin splitting", "method": {"name": "r²SCAN+rVV10", "program": "dft", "known_error": "Its classing of a given order agreed with a second analysis for all 137 antiferromagnets in our tests, so it is as sure as the calculated order and structure."}, "notes": ["These values belong to the calculated collinear order, which may well not be the real one, and another order would have others.", "The values leave out spin–orbit coupling.", "The remaining notes are on the crystal's structure and ground state.", "r²SCAN+rVV10 can give a metal moments that are too large, or that the real one lacks, and can choose the wrong order."], "caution": "The crystal's structure or ground state is in some doubt; see the notes after the results.", "structure": {"cell": {"a": 6.773, "c": 5.783}, "sites": [["Mn", "2c", "1/3", "2/3", 0], ["Ru", "1a", 0, 0, 0], ["Te", "6k", 0.3274, 0, 0.2529]], "relaxed_in": "r²SCAN+rVV10", "starting_structure": "a calculated one from the Alexandria database"}, "values": {"is_altermagnet": false, "largest_spin_moment_within_a_sphere_μB": 3.62}, "ground_state": {"method": "r²SCAN+rVV10", "program": "dft", "energy_above_hull_meV_per_atom": 102, "magnetic_order": "antiferromagnetic", "kind_of_order_is_decided_in_this_method": false}, "notes_on_the_results": {"notes": ["In the calculated order, spins are parallel out to 3.91 Å, and opposed in all of the Mn–Mn pairs at 5.78 Å and in none at 6.77 Å. The real crystal's pattern can be another.", "It isn't an altermagnet, since a translation takes one spin's atoms to the other's, which makes the two spins' bands the same at every k-point. None of the orders that were searched is one.", "The remaining notes are on the crystal's structure and ground state.", "The magnetic order is undecided, since the lowest states are too close to rank with confidence.", "Against the structure on which the magnetic orders were first compared, the lowest one's relaxation strains the crystal by up to 2.3%."]}}